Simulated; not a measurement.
{"formula": "NiVSe2", "space_group": "P2_1/m", "property": "orbital make-up of the electronic states", "method": {"name": "r²SCAN, with Löwdin's projections of the states", "program": "our DFT code", "known_error": "In our tests on 61 crystals, our DFT code and VASP agreed within 0.05 eV on a centre and 1 point on a share nine times in ten, but another choice of orbitals often changes a share by 10 to 60% of itself, and typically moves a centre by 0.1 eV, or by 0.3 for an early metal's d and 0.7 for a metal's p."}, "notes": ["Our DFT code projects the states on free atoms' orbitals, made orthogonal by Löwdin's method, and our own script averages over energy, so counts and shares are approximate.", "A shell's centre is the mean energy of the middle 80% of its filled states, over all its element's atoms, and its marks are the means around their 10% and 90% points. Its count includes its share of the bonds, so a formally empty shell has one too.", "Energies are from the Fermi level, and states are counted down to −12 eV, or −17 for V 3d and Se 4p. A shell may have gaps between its marks, so its centre is a mean and needn't be a level. Weight in a distant band can pull a mark far out, and the centre too.", "Densities of states are of both spins, and are converged to about 5%, except beside narrow peaks and in dips. Those at the Fermi level are averaged over about 0.1 eV, so beside a steep edge they take in its tail.", "The rest of the states lies in shells that aren't named, such as most elements' outer s, or in no orbital, as between the atoms. Most metals' empty p shells aren't projected on, so their neighbours' counts and shares take in part of that weight.", "These states are calculated without spin–orbit coupling, which would split Se 4p.", "The remaining notes are on the crystal's structure and ground state.", "Without a U, r²SCAN can turn an insulating sulfide or selenide with moments into a metal, as r²SCAN did GaV₄S₈ in our tests, though most such metals had no gap in HSE06 either.", "r²SCAN can give a metal moments that are too large, or that the real one lacks, and can choose the wrong order."], "values": {"filled_shells": {"Ni 3d": {"electrons_per_atom": 8.8, "centre_eV": -2.06, "lower_mark_eV": -4.2, "upper_mark_eV": -0.6}, "V 3d": {"electrons_per_atom": 3.8, "centre_eV": -1.89, "lower_mark_eV": -4.9, "upper_mark_eV": -0.4}, "Se 4p": {"electrons_per_atom": 4.6, "centre_eV": -3.96, "lower_mark_eV": -6.0, "upper_mark_eV": -1.5}}, "states_at_the_fermi_level_per_eV_per_atom": 0.6, "mean_states_per_eV_per_atom_in_ranges_from_the_fermi_level": {"−1.5 to 0 eV": 1.03, "−0.3 to 0 eV": 0.51, "0 to 0.3 eV": 0.49, "0 to 1.5 eV": 0.47}, "shares_at_the_fermi_level_percent": {"Ni 3d": 45, "V 3d": 38, "Se 4p": 13, "the rest": 4}, "states_at_the_fermi_level_per_eV_per_atom_of_its_element": {"Ni 3d": 1.08, "V 3d": 0.93, "Se 4p": 0.16}}, "structure": {"cell": {"a": 6.405, "b": 3.66, "c": 6.587, "beta": 108.13}, "sites": [["Ni", "2e", 0.1057, 0.25, 0.109], ["V", "2e", 0.2938, 0.25, 0.5245], ["Se", "2e", 0.4932, 0.25, 0.2433], ["Se", "2e", 0.9948, 0.25, 0.7169]], "relaxed_in": "r²SCAN", "starting_structure": "a calculated one from the Alexandria database"}, "ground_state": {"method": "r²SCAN", "program": "our DFT code", "energy_above_hull_meV_per_atom": 70, "magnetic_order": "ferrimagnetic"}, "notes_on_the_results": {"notes": ["Within 1.5 eV of the Fermi level the density of states, per eV and atom and averaged over about 0.1 eV, is highest (1.45) at −0.95 eV. It stays above half of that from −2.33 to −0.28 eV, which reaches beyond those 1.5 eV. Within 1.5 eV of the Fermi level it is lowest (0.31) at +0.85 eV."]}, "run_times": {"this_property": ["Our DFT code, r²SCAN single point with density of states (8 atoms, 360 k-points, 2,178-point k-mesh for the density of states, spin-polarised): 1.8 min on 16 vCPUs (Intel Xeon)."]}}